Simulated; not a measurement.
{"formula": "Hf2Co2Ag", "space_group": "P4/mbm", "property": "relaxed structure and formation energy", "method": {"name": "r²SCAN", "program": "dft", "known_error": "On magnetic metals in our tests, it missed measured formation enthalpies by 0.08 eV per atom and volumes by 2% on average. Its competing phases and elements may have used any of our builds. Put on one zero, their energies agreed within 0.13 meV per atom in nine of ten, but about one magnetic run in fifty ended in another state."}, "notes": ["A learned potential took the relaxation's first steps, and DFT finished it. No distortion of lower symmetry was looked for, except any that an order of spins or orbitals brings, so the crystal may be unstable against one.", "The values with spin–orbit coupling rest on a further run, with no atom moved and the spins started along c. All the others leave it out.", "The hull is built from a list of measured and predicted phases of these elements, in the same method. Most of those were relaxed by a learned potential and then loosely by DFT, which in a few left the potential's cell as it was.", "In our tests the cohesive energies of 22 transition metals missed by 0.4 eV per atom on average, and a compound carries its elements' errors in proportion.", "The states at the Fermi level are averaged over about 0.1 eV.", "The formation energy is relative to hcp Hf, ferromagnetic fcc Co (lower in r²SCAN than its usual form) and fcc Ag.", "Our list of phases has no other structure of this formula, so none was compared.", "r²SCAN puts the magnetic metals Cr, Fe and Co too low in energy beside many of their compounds, so one that has been made can seem unstable, most of all where that element is among its competing phases. In our tests, the formation energies of CoSb, Co₂P, Zr₂Co, HfCo₂, FeGe, FeSi and Cr₃Si lay about 0.1 to 0.2 eV per atom above measured ones, but those of Pt's alloys with Cr or Fe (CrPt₃, FePt, FePt₃ and Fe₃Pt) lay about as far below.", "r²SCAN can give a metal moments that are too large, or that the real one lacks, and can choose the wrong order."], "values": {"formation_energy_eV_per_atom": -0.171, "energy_above_hull_meV_per_atom": 159, "cohesive_energy_eV_per_atom": 5.18, "band_gap_eV": 0.0, "states_at_fermi_level_per_eV_per_atom": 0.67, "unenhanced_sommerfeld_coefficient_mJ_per_K2_per_mol_of_atoms": 1.58, "density_g_per_cm3": 11.93, "volume_Å3_per_atom": 16.22, "magnetic_order": "antiferromagnetic", "kind_of_order_is_decided_in_this_method": true, "net_moment_μB_per_formula_unit": 0.0, "formation_energy_with_spin_orbit_eV_per_atom": -0.178, "band_gap_with_spin_orbit_eV": 0.0, "states_at_fermi_level_with_spin_orbit_per_eV_per_atom": 0.67, "dimensions_of_bonding": 3, "is_polar": false, "nearest_neighbours_Å": {"Co–Co": 2.41, "Hf–Co": 2.62, "Co–Ag": 2.82}, "neighbours": {"Hf": "6 Co (2 at 2.62 and 4 at 2.66 Å), 4 Ag at 3.08 Å and 2 Hf at 3.23 Å", "Co": "1 Co at 2.41 Å, 6 Hf (2 at 2.62 and 4 at 2.66 Å) and 2 Ag at 2.82 Å", "Ag": "4 Co at 2.82 Å, 8 Hf at 3.08 Å and 2 Ag at 3.23 Å"}, "lowest_mixture_of_other_formulas": [{"formula": "HfCo", "space_group": "Pm-3m", "share_of_atoms": 0.8, "formation_energy_eV_per_atom": -0.412, "structure_is_from": "the Materials Project"}, {"formula": "Ag", "share_of_atoms": 0.2}], "energy_above_that_mixture_meV_per_atom": 159}, "structure": {"cell": {"a": 7.088, "c": 3.228}, "sites": [["Hf", "4g", 0.1733, 0.6733, 0], ["Co", "4h", 0.3797, 0.8797, 0.5], ["Ag", "2b", 0, 0, 0.5]], "relaxed_in": "r²SCAN", "before_relaxation": {"source": "a calculated one from the Alexandria database", "space_group": "P4/mbm", "cell": {"a": 7.116, "c": 3.186}, "sites": [["Hf", "4g", 0.1619, 0.6619, 0], ["Co", "4h", 0.3672, 0.8672, 0.5], ["Ag", "2b", 0, 0, 0.5]]}}, "run_times": {"relaxation_and_ground_state": ["The learned potential PET-OMat, first guess at the structure, which DFT may not use (10 atoms): 13 s on 4 vCPUs (AMD EPYC).", "r²SCAN single point, 8 runs: from 8 s (10 atoms, 192 k-points, light settings) to 59 s (10 atoms, 192 k-points, spin-polarised, light settings) on 4 vCPUs, summing to 3.8 min.", "r²SCAN single point, 7 runs (spin-polarised): from 11 s (20 atoms, 96 k-points, light settings) to 81 s (10 atoms, 550 k-points) on 16 vCPUs, summing to 3.0 min.", "r²SCAN relaxation, 4 runs (10 atoms, spin-polarised): from 25 s (550 k-points, 4 steps) to 65 s (224 k-points, 7 steps) on 16 vCPUs, summing to 2.8 min.", "r²SCAN single point (20 atoms, 96 k-points, spin-polarised, light settings): 66 s on 16 vCPUs (Intel Xeon).", "r²SCAN single point with band energies (10 atoms, 550 k-points, bands at 246 k-points, spin-polarised): 35 s on 16 vCPUs (AMD EPYC).", "r²SCAN single point with density of states (10 atoms, 108 k-points, 864-point k-mesh for the density of states, spin-polarised): 12 s on 16 vCPUs (AMD EPYC).", "r²SCAN+SOC single point with density of states (10 atoms, 108 k-points, 864-point k-mesh for the density of states): 44 s on 16 vCPUs (Intel Xeon).", "Together these used 2.5 vCPU-hours."]}}